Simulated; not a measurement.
{"formula": "C12H10Cl3N2Sb", "space_group": "P-1", "property": "surface energy and band edges", "of": {"face": "(0 0 1)", "termination": "Cl, with 5 H at 1.35 Å beneath it as cut"}, "method": {"name": "r²SCAN+rVV10 on a slab, with HSE06 for the band edges that are marked so", "program": "dft", "known_error": "In our tests on ten faces, ionisation energies were on average 0.4 eV off in HSE06 and 0.8 in r²SCAN, and up to 1.1 and 1.7 too low (MgO), and seven faces' affinities 0.3 and 0.4 eV off on average, and up to 0.9 and 1.2; the surface energy is untested."}, "notes": ["Layers, chains or molecules can stay where the learned potential left them, with forces under the limit, so the outer atoms' moves are unsure.", "The cut isn't flat, but goes round some atoms.", "The cut breaks 2.6 Sb–Cl (2.98 Å) bonds per nm², besides 2.6 H–Cl (2.65 Å) contacts, for the two new faces together.", "The slab is bare and stoichiometric. A learned potential (PET-OMat) chose its cut and starting positions, from which r²SCAN+rVV10 relaxed it, with its middle held. A reconstruction may have been missed.", "The values leave out spin–orbit coupling.", "The remaining notes are on the crystal's structure and ground state.", "The gap in r²SCAN+rVV10 is typically 20 to 30% too narrow, by our tests."], "values": {"surface_energy_J_per_m2": 0.15, "ionisation_energy_eV": 5.96, "electron_affinity_eV": 4.01, "ionisation_energy_hse06_eV": 6.37, "electron_affinity_hse06_eV": 3.69, "gap_at_face_eV": 1.95, "tensile_surface_stress_averaged_over_directions_N_per_m": 0.2, "outer_atoms_move_out_from_slab_middle_A": {"Cl": -0.19}}, "structure": {"cell": {"a": 8.879, "b": 8.995, "c": 9.318, "alpha": 79.52, "beta": 68.19, "gamma": 75.48}, "sites": [["N", "2i", 0.0794, 0.1264, 0.2121], ["N", "2i", 0.2666, 0.2389, 0.7236], ["H", "2i", 0.0843, 0.6936, 0.8553], ["H", "2i", 0.074, 0.506, 0.1293], ["H", "2i", 0.1635, 0.4065, 0.5852], ["H", "2i", 0.2548, 0.9595, 0.2775], ["H", "2i", 0.3139, 0.6025, 0.5921], ["H", "2i", 0.3081, 0.5733, 0.1482], ["H", "2i", 0.3802, 0.085, 0.864], ["H", "2i", 0.4248, 0.1412, 0.2705], ["H", "2i", 0.455, 0.737, 0.1216], ["H", "2i", 0.4922, 0.6796, 0.685], ["C", "2i", 0.0294, 0.2763, 0.1711], ["C", "2i", 0.1178, 0.3857, 0.1628], ["C", "2i", 0.2202, 0.0814, 0.2444], ["C", "2i", 0.249, 0.3803, 0.6487], ["C", "2i", 0.2625, 0.3418, 0.201], ["C", "2i", 0.3138, 0.1843, 0.2408], ["C", "2i", 0.3335, 0.4884, 0.6528], ["C", "2i", 0.3495, 0.4591, 0.1993], ["C", "2i", 0.3719, 0.2004, 0.8034], ["C", "2i", 0.4434, 0.4504, 0.7358], ["C", "2i", 0.4627, 0.3007, 0.8114], ["C", "2i", 0.47, 0.434, 0.2608], ["Sb", "2i", 0.0799, 0.0542, 0.7772], ["Cl", "2i", 0.0406, 0.773, 0.4033], ["Cl", "2i", 0.2371, 0.8237, 0.9796], ["Cl", "2i", 0.3023, 0.9173, 0.5708]], "relaxed_in": "r²SCAN+rVV10", "starting_structure": "a measured one from the Crystallography Open Database", "slab": {"atoms": 168, "thickness_A": 25.8, "surface_cell": {"a": 8.88, "b": 8.99, "gamma": 75.5}}}, "ground_state": {"method": "r²SCAN+rVV10", "program": "dft", "energy_above_hull_meV_per_atom": 225, "magnetic_order": "none"}, "notes_on_the_results": {"notes": ["Another cut of this face gives 0.12 J/m²."]}, "run_times": {"this_property": ["The learned potential PET-OMat, first guess at the structure, which DFT may not use (56 atoms): 19 s on 4 vCPUs (Intel Xeon).", "The learned potential PET-OMat, screening and relaxations of candidate slabs, 6 runs: from 9 s (at most 128 atoms) to 17 min (at most 200 atoms, 1 face) on 16 vCPUs (AMD EPYC), summing to 52 min.", "r²SCAN+rVV10 relaxation in a fixed cell, 8 runs (4 k-points, cell with vacuum): from 56 s (112 atoms, 11 steps) to 6.7 min (280 atoms, 21 steps) on 16 vCPUs, summing to 20 min.", "r²SCAN+rVV10 single point, 15 runs: from 9 s (56 atoms, 20 k-points) to 2.1 min (168 atoms, 6 k-points, cell with vacuum) on 16 vCPUs, summing to 10 min.", "r²SCAN+rVV10 single point with band energies, 6 runs: from 8 s (56 atoms, 12 k-points, bands at 1 k-point) to 3.1 min (280 atoms, 4 k-points, bands at 14 k-points, cell with vacuum) on 16 vCPUs (AMD EPYC), summing to 8.3 min.", "HSE06 single point with band energies (56 atoms, 18 k-points, bands at 2 k-points): 25 s on 32 vCPUs (AMD EPYC).", "HSE06 single point, 4 runs (cell with vacuum): from 86 s to 2.1 min (both of those: 112 atoms, 4 k-points) on 16 vCPUs (AMD EPYC), summing to 7.3 min.", "Together these used 26 vCPU-hours.", "These runs were for 4 cuts of its faces together."]}}